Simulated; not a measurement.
{"formula": "SiO2", "space_group": "P2_1/c", "property": "orbital make-up of the electronic states", "method": {"name": "r²SCAN, with Löwdin's projections of the states", "program": "our DFT code", "known_error": "In our tests on 61 crystals, our DFT code and VASP agreed within 0.05 eV on a centre and 1 point on a share nine times in ten, but another choice of orbitals often changes a share by 10 to 60% of itself, and typically moves a centre by 0.1 eV, or by 0.3 for an early metal's d and 0.7 for a metal's p."}, "notes": ["Our DFT code projects the states on free atoms' orbitals, made orthogonal by Löwdin's method, and our own script averages over energy, so counts and shares are approximate.", "A shell's centre is the mean energy of the middle 80% of its filled states, over all its element's atoms, and its marks are the means around their 10% and 90% points. Its count includes its share of the bonds, so a formally empty shell has one too.", "What a shell has below the lowest energy that is counted, as in the 2s bands of N, O and F, is left out, so its count can be short.", "Energies are from the valence-band top, and states are counted down to −12 eV. A shell may have gaps between its marks, so its centre is a mean and needn't be a level. Weight in a distant band can pull a mark far out, and the centre too.", "The shares of the highest filled and the lowest empty state are means over any states that are degenerate with them. Those within 0.3 eV can differ, since a flatter band nearby can outweigh that state.", "The remaining notes are on the crystal's structure and ground state.", "A crystal with this formula and space group has been made, but this one began from another, predicted structure, and needn't have the same arrangement of atoms.", "The gap in r²SCAN is typically 20 to 30% too narrow, by our tests."], "caution": "Some of these results are doubtful; see the notes after them.", "values": {"filled_shells": {"Si 3p": {"electrons_per_atom": 0.9, "centre_eV": -4.49, "lower_mark_eV": -6.7, "upper_mark_eV": -1.7}, "O 2p": {"electrons_per_atom": 5.2, "centre_eV": -2.61, "lower_mark_eV": -6.7, "upper_mark_eV": -0.4}}, "shares_within_0.3_eV_of_the_valence_band_top_percent": {"O 2p": 98, "the rest": 1}, "shares_within_0.3_eV_of_the_conduction_band_bottom_percent": {"Si 3p": 7, "O 2p": 3, "the rest": 90}, "shares_of_the_highest_filled_state_percent": {"O 2p": 99, "the rest": 1}, "shares_of_the_lowest_empty_state_percent": {"O 2p": 2, "the rest": 98}}, "structure": {"cell": {"a": 5.102, "b": 8.171, "c": 9.377, "beta": 119.96}, "sites": [["Si", "4e", 0.1559, 0.2502, 0.105], ["Si", "4e", 0.2126, 0.6023, 0.2521], ["O", "4e", 0.0063, 0.1174, 0.1704], ["O", "4e", 0.0789, 0.7062, 0.0839], ["O", "4e", 0.2403, 0.0873, 0.7168], ["O", "4e", 0.4582, 0.1737, 0.118]], "relaxed_in": "r²SCAN", "starting_structure": "a calculated one from the Materials Project"}, "ground_state": {"method": "r²SCAN", "program": "our DFT code", "energy_above_hull_meV_per_atom": 9, "magnetic_order": "none"}, "notes_on_the_results": {"notes": ["The rest of the states lies in shells that aren't named, such as most elements' outer s, or in no orbital, as between the atoms. At the conduction-band bottom it is so large that the named shells are a poor description.", "The remaining notes are on the crystal's structure and ground state.", "The crystal lies 9 meV per atom above another structure of this formula, a measured one (COD 9005017) in space group P3_221."]}, "run_times": {"this_property": ["Our DFT code, r²SCAN single point with density of states (24 atoms, 45 k-points, 539-point k-mesh for the density of states): 44 s on 16 vCPUs (Intel Xeon)."]}}